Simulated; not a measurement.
{"material": "amorphous Y₀.₆B₀.₄O₀.₉₁N₀.₃₉ on GaN", "family": "amorphous insulators on GaN and silicon carbide", "design": {"channel": "GaN", "host": "Y", "guest": "B", "share": 0.4, "nitrogen": 0.3}, "what": "one cell of amorphous Y₀.₆B₀.₄O₀.₉₁N₀.₃₉", "formula": "Y30B20N20O45", "method": "Quenched from the melt with the learned potential PET-MAD, which also gave the vibrations, and relaxed with its cell in r²SCAN (our DFT code). The gap with vibrations is from one snapshot, so its difference from the gap at rest is noisy. A gap is at Γ. It passes over one filled level for every 20 anions, and up to as many empty ones that are spread over fewer than ten atoms. The optical permittivity is from r²SCAN in VASP.", "check_against_measurements": {"summary": "Barriers for holes were compared with 18 photoemission values from three groups, mostly of simple oxides on GaN. A change of insulator within one group's values was 0.63 eV off, against 1.03 eV for predicting no change, but among the metal oxides alone it was hardly better than predicting no change. Barriers for electrons failed the same check (1.6 eV off, no better than no change), and oxynitrides, the interface's own dipole and the other properties are unchecked.", "properties": {"barrier for holes": {"bar": "missed, with an error in a change of 0.63 eV, where 0.5 was allowed and predicting no change gives 1.03", "least_change_taken_as_resolved": "0.65 eV"}}, "failed": {"barrier for electrons": "an error in a change of 1.63 eV, against a bar of 0.50 and 1.60 for predicting no change"}}, "known_limit": "Against 12 measured cases on GaN and SiC, ten of this method's conduction edges were within about 0.8 eV, as often high as low. MgO's was about 3 eV too low, and that of an oxide of Al and Ti 1.5 eV too high. So a change in the barrier for electrons between insulators was no better than predicting none.", "caveats": ["By our own rule, a cell is partly crystallised if its cations' strongest Bragg peak is over half a perfect crystal's. Glassy ones have 0.15 to 0.4 of it, and some lie between.", "The hybrid's gaps of these glasses can miss those of real films by about 2 eV either way. Silica's is 9.9 eV against a measured 8.9 (Afanas'ev and Stesmans, 2000), and MgO's barriers on GaN are 2.3 eV for holes and 0.1 for electrons, against a measured 1.2 and 2.8 (Supardan and colleagues, 2019)."], "quench_ps": 15.0, "partly_crystallised": false, "density_g_cm3": 4.267, "optical_permittivity_zz": 3.865, "gap_ev": {"r2scan": 3.747, "hse06": 4.63, "dielectric_dependent_pbe0": 5.438, "dielectric_dependent_pbe0_with_vibrations": 5.189}, "cations": {"B": {"anions_around": 2.75, "median_bond_angstrom": 1.401}, "Y": {"anions_around": 6.733, "median_bond_angstrom": 2.345}}, "largest_force_left_ev_angstrom": 0.031, "structure_from_learned_potential": {"lattice_angstrom": [[11.528, 0.0, 0.0], [0.0, 11.528, 0.0], [0.0, 0.0, 11.528]], "sites_fractional": [["N", 0.6354, 0.8648, 0.3731], ["O", 0.241, 0.2274, 0.1141], ["Y", 0.081, 0.9504, 0.3949], ["N", 0.3699, 0.6124, 0.5148], ["Y", 0.3784, 0.9307, 0.9356], ["B", 0.3469, 0.3277, 0.3901], ["B", 0.8744, 0.0378, 0.0128], ["Y", 0.8577, 0.4133, 0.5702], ["N", 0.811, 0.7557, 0.1933], ["Y", 0.3385, 0.2478, 0.6531], ["O", 0.2071, 0.8887, 0.8572], ["Y", 0.487, 0.7789, 0.4788], ["Y", 0.2554, 0.9136, 0.6713], ["O", 0.4466, 0.7175, 0.2959], ["B", 0.8931, 0.8336, 0.8884], ["Y", 0.9708, 0.8274, 0.6558], ["B", 0.0671, 0.4623, 0.9658], ["O", 0.7434, 0.382, 0.3944], ["O", 0.5692, 0.6976, 0.837], ["B", 0.8691, 0.3974, 0.0472], ["O", 0.9505, 0.0613, 0.107], ["B", 0.5758, 0.1247, 0.6576], ["O", 0.0076, 0.7958, 0.8757], ["B", 0.5669, 0.9319, 0.2906], ["O", 0.094, 0.9788, 0.5864], ["O", 0.8116, 0.7896, 0.556], ["B", 0.6972, 0.4893, 0.3643], ["Y", 0.3897, 0.5352, 0.3114], ["O", 0.0082, 0.3678, 0.2707], ["O", 0.1656, 0.7498, 0.6666], ["N", 0.0986, 0.12, 0.905], ["O", 0.255, 0.9577, 0.092], ["O", 0.1021, 0.1192, 0.3018], ["B", 0.5062, 0.1729, 0.1114], ["O", 0.1302, 0.5234, 0.7038], ["O", 0.155, 0.4009, 0.0078], ["N", 0.9164, 0.3133, 0.7334], ["O", 0.4154, 0.8233, 0.7633], ["O", 0.2567, 0.4061, 0.3849], ["Y", 0.087, 0.929, 0.0076], ["Y", 0.4524, 0.6104, 0.9729], ["Y", 0.7206, 0.0097, 0.8121], ["Y", 0.1864, 0.6901, 0.8485], ["Y", 0.691, 0.7813, 0.9839], ["N", 0.4654, 0.0041, 0.3287], ["O", 0.3321, 0.3349, 0.8289], ["O", 0.3822, 0.5122, 0.1263], ["N", 0.0969, 0.7685, 0.174], ["Y", 0.16, 0.623, 0.5104], ["O", 0.722, 0.1134, 0.3541], ["Y", 0.0608, 0.2354, 0.0749], ["B", 0.1951, 0.1077, 0.8469], ["Y", 0.5421, 0.1929, 0.3897], ["O", 0.8274, 0.5026, 0.0753], ["N", 0.5825, 0.9318, 0.9477], ["O", 0.8963, 0.9276, 0.371], ["O", 0.7384, 0.5889, 0.4157], ["O", 0.3169, 0.5426, 0.8507], ["Y", 0.3023, 0.0925, 0.2181], ["B", 0.371, 0.9585, 0.3969], ["O", 0.5187, 0.4311, 0.9391], ["Y", 0.8819, 0.7233, 0.3844], ["O", 0.0475, 0.7667, 0.4665], ["Y", 0.6367, 0.4247, 0.0908], ["O", 0.0611, 0.5779, 0.951], ["O", 0.6212, 0.0146, 0.6336], ["N", 0.8025, 0.7936, 0.8163], ["O", 0.6116, 0.6301, 0.0705], ["Y", 0.7521, 0.9683, 0.5032], ["O", 0.4564, 0.3696, 0.3958], ["N", 0.9581, 0.3866, 0.9496], ["N", 0.799, 0.119, 0.9616], ["Y", 0.9456, 0.6602, 0.0963], ["B", 0.1078, 0.6694, 0.2523], ["O", 0.2685, 0.9314, 0.3373], ["O", 0.9338, 0.2359, 0.489], ["B", 0.7796, 0.2345, 0.0], ["O", 0.3713, 0.9259, 0.5124], ["N", 0.8704, 0.9129, 0.9861], ["O", 0.8686, 0.0057, 0.6715], ["Y", 0.1192, 0.2714, 0.4149], ["B", 0.9325, 0.3478, 0.8391], ["B", 0.5607, 0.9755, 0.0623], ["Y", 0.9986, 0.149, 0.6553], ["B", 0.3912, 0.5331, 0.5936], ["B", 0.0163, 0.4761, 0.3246], ["B", 0.0243, 0.553, 0.6902], ["N", 0.5106, 0.196, 0.5824], ["N", 0.9254, 0.5942, 0.6527], ["N", 0.6022, 0.9183, 0.1673], ["Y", 0.735, 0.661, 0.6856], ["B", 0.5143, 0.7596, 0.7494], ["O", 0.2901, 0.0919, 0.7852], ["N", 0.5193, 0.2738, 0.163], ["Y", 0.2918, 0.7909, 0.1884], ["N", 0.473, 0.0706, 0.0684], ["N", 0.0125, 0.5867, 0.2655], ["O", 0.2132, 0.65, 0.3126], ["O", 0.1645, 0.2244, 0.5924], ["N", 0.4001, 0.4478, 0.6728], ["B", 0.345, 0.4465, 0.7866], ["Y", 0.7985, 0.9434, 0.2118], ["O", 0.568, 0.7488, 0.6429], ["O", 0.3257, 0.2103, 0.3879], ["O", 0.6066, 0.1633, 0.7698], ["Y", 0.6012, 0.3546, 0.7833], ["O", 0.3335, 0.7526, 0.0038], ["O", 0.705, 0.4681, 0.6744], ["Y", 0.3441, 0.3566, 0.0278], ["Y", 0.6351, 0.6988, 0.2463], ["Y", 0.8478, 0.2451, 0.3114], ["O", 0.7117, 0.3123, 0.9391], ["O", 0.6145, 0.5023, 0.279], ["O", 0.0258, 0.4737, 0.4462], ["N", 0.8342, 0.2903, 0.1047]]}, "structure_after_r2scan": {"lattice_angstrom": [[11.834, 0.089, 0.218], [0.089, 11.573, -0.141], [0.218, -0.141, 11.04]], "sites_fractional": [["N", 0.6277, 0.8655, 0.3779], ["O", 0.2502, 0.2326, 0.1225], ["Y", 0.078, 0.9422, 0.3823], ["N", 0.3602, 0.6211, 0.5212], ["Y", 0.3796, 0.9272, 0.9298], ["B", 0.3459, 0.3307, 0.3961], ["B", 0.8707, 0.0605, 0.0217], ["Y", 0.8626, 0.4137, 0.5626], ["N", 0.8062, 0.7543, 0.1862], ["Y", 0.3352, 0.2366, 0.6407], ["O", 0.2064, 0.8811, 0.8636], ["Y", 0.4758, 0.7917, 0.4902], ["Y", 0.2385, 0.9109, 0.6703], ["O", 0.447, 0.7184, 0.3014], ["B", 0.8948, 0.8421, 0.9056], ["Y", 0.9659, 0.8232, 0.655], ["B", 0.0725, 0.4562, 0.9688], ["O", 0.7465, 0.3751, 0.3908], ["O", 0.5727, 0.6986, 0.834], ["B", 0.8657, 0.4082, 0.0504], ["O", 0.9235, 0.0917, 0.1324], ["B", 0.5781, 0.123, 0.6658], ["O", 0.0052, 0.7905, 0.9037], ["B", 0.5638, 0.9336, 0.2933], ["O", 0.0857, 0.9722, 0.5858], ["O", 0.8122, 0.7857, 0.5561], ["B", 0.7042, 0.4832, 0.364], ["Y", 0.393, 0.5367, 0.316], ["O", 0.0127, 0.3629, 0.2532], ["O", 0.1559, 0.7466, 0.6683], ["N", 0.1004, 0.1149, 0.9161], ["O", 0.2587, 0.955, 0.0958], ["O", 0.1121, 0.1155, 0.2921], ["B", 0.504, 0.173, 0.1065], ["O", 0.1267, 0.5198, 0.6995], ["O", 0.1591, 0.397, 0.0103], ["N", 0.9246, 0.3193, 0.7296], ["O", 0.4171, 0.8117, 0.7485], ["O", 0.2566, 0.4077, 0.3894], ["Y", 0.0897, 0.9304, 0.0196], ["Y", 0.4545, 0.6065, 0.9667], ["Y", 0.7219, 0.0113, 0.8184], ["Y", 0.1894, 0.6838, 0.8506], ["Y", 0.6834, 0.7796, 0.9902], ["N", 0.4637, 0.008, 0.3334], ["O", 0.3261, 0.3282, 0.8229], ["O", 0.3808, 0.5152, 0.1258], ["N", 0.0965, 0.7769, 0.1818], ["Y", 0.1559, 0.6168, 0.5078], ["O", 0.7217, 0.1091, 0.3521], ["Y", 0.0747, 0.2401, 0.0878], ["B", 0.1953, 0.106, 0.8521], ["Y", 0.5482, 0.1965, 0.3874], ["O", 0.8287, 0.517, 0.0706], ["N", 0.5799, 0.9291, 0.9396], ["O", 0.8967, 0.9245, 0.3681], ["O", 0.7544, 0.5815, 0.4097], ["O", 0.3152, 0.5355, 0.8522], ["Y", 0.3066, 0.0919, 0.2207], ["B", 0.3703, 0.9698, 0.4079], ["O", 0.5152, 0.4267, 0.9303], ["Y", 0.8872, 0.7202, 0.3768], ["O", 0.0452, 0.7626, 0.4639], ["Y", 0.6362, 0.4254, 0.0857], ["O", 0.0686, 0.5703, 0.9486], ["O", 0.6159, 0.01, 0.6396], ["N", 0.811, 0.7959, 0.8302], ["O", 0.605, 0.628, 0.0727], ["Y", 0.7482, 0.9628, 0.5048], ["O", 0.4525, 0.3701, 0.399], ["N", 0.9653, 0.3844, 0.958], ["N", 0.803, 0.1337, 0.9544], ["Y", 0.9477, 0.6678, 0.0811], ["B", 0.1088, 0.6687, 0.2477], ["O", 0.2724, 0.9338, 0.3505], ["O", 0.9372, 0.233, 0.4802], ["B", 0.7757, 0.2495, 0.9897], ["O", 0.3708, 0.9495, 0.5301], ["N", 0.8788, 0.9353, 0.9972], ["O", 0.863, 0.0046, 0.6683], ["Y", 0.1191, 0.2712, 0.4133], ["B", 0.9404, 0.3495, 0.8412], ["B", 0.5572, 0.9763, 0.0588], ["Y", 0.9917, 0.1463, 0.6518], ["B", 0.3824, 0.5341, 0.5917], ["B", 0.0204, 0.4727, 0.3097], ["B", 0.0223, 0.5496, 0.6929], ["N", 0.52, 0.2006, 0.5911], ["N", 0.928, 0.5943, 0.6549], ["N", 0.6025, 0.922, 0.1646], ["Y", 0.7398, 0.6586, 0.6886], ["B", 0.5188, 0.7531, 0.7405], ["O", 0.2884, 0.0855, 0.7858], ["N", 0.521, 0.2741, 0.1589], ["Y", 0.2954, 0.7886, 0.1935], ["N", 0.4678, 0.0696, 0.0671], ["N", 0.0194, 0.5835, 0.2516], ["O", 0.2123, 0.6469, 0.3065], ["O", 0.1582, 0.2143, 0.593], ["N", 0.394, 0.4407, 0.6613], ["B", 0.341, 0.4388, 0.7811], ["Y", 0.7928, 0.944, 0.2105], ["O", 0.5782, 0.737, 0.631], ["O", 0.3265, 0.2134, 0.4037], ["O", 0.6117, 0.1626, 0.7796], ["Y", 0.5983, 0.3508, 0.7647], ["O", 0.3386, 0.7507, 0.0018], ["O", 0.7098, 0.4692, 0.6679], ["Y", 0.3462, 0.3585, 0.0252], ["Y", 0.639, 0.6937, 0.2576], ["Y", 0.8493, 0.232, 0.2956], ["O", 0.7159, 0.3248, 0.9202], ["O", 0.6153, 0.4999, 0.2879], ["O", 0.0279, 0.4692, 0.4361], ["N", 0.8119, 0.3094, 0.1036]]}, "run_times": ["r²SCAN and HSE06 on the channel's crystal in our DFT code (4 atoms): 11 s on 16 vCPUs (Intel Xeon).", "melt, quench and vibrations of the glass with PET-MAD, 6 runs (115 atoms): 1,959 to 2,576 s each on 4 vCPUs (AMD EPYC).", "r²SCAN relaxation of the glass in our DFT code, 6 runs (115 atoms): 217 to 849 s each on 16 vCPUs (Intel Xeon).", "levels of the glass in our DFT code, once with HSE06 and twice with dielectric-dependent PBE0, 6 runs (115 atoms): 375 to 1,295 s each on 16 vCPUs (Intel Xeon).", "melt and quench of the insulator on the channel with PET-MAD, 10 runs (291 atoms): 919 to 2,145 s each on 16 vCPUs (AMD EPYC).", "r²SCAN relaxation of the stack in our DFT code, 10 runs (381 atoms): 495 to 1,134 s each on 16 vCPUs (Intel Xeon)."]}